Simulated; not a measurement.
{"formula": "NaF", "space_group": "Fm-3m", "property": "an insulator's band gap by Slater's half-occupation idea, a semilocal stand-in for GW", "method": {"name": "the DFT-1/2 method, starting from the crystal as relaxed in r²SCAN", "program": "VASP 6.6.1; Quantum ESPRESSO 7.5 for the free atoms' tabulated potentials", "run_in": "PBEsol-1/2", "in_general": "Ferreira, Marques and Teles's method (2008) adds to PBEsol the change in an atom's potential on losing half an electron, cut off to give the widest gap. It is self-consistent, without spin–orbit coupling. Against Tran and Blaha's measured gaps (2017), ours average 0.3 eV too wide for 32 semiconductors (at worst 1.0), and too narrow for five wide-gap oxides (0.5), seven wide-gap halides (1.0), and copper(I) oxide and halides (0.9). Quantum ESPRESSO's atomic code gives that change in the potential, and VASP the levels. Our own scripts trim the change, add it to the PAW data, choose the shells and radii, and find the band edges.", "caveats": ["Its base functional and its rule for d shells were kept here partly because the alternatives overshot measured gaps further, and this crystal may have been among those compared."]}, "structure": {"cell": {"a": 4.594}, "sites": [["Na", "4a", 0, 0, 0], ["F", "4b", 0.5, 0.5, 0.5]], "relaxed_in": "r²SCAN", "starting_structure": "a measured one from the Crystallography Open Database"}, "values": {"band_gap_in_PBEsol-1/2_in_eV": 10.18, "excess_of_the_least_direct_gap_over_the_band_gap_in_PBEsol-1/2_in_eV": 0}, "notes_on_the_results": {"notes": ["Band gap in PBEsol-1/2, by VASP, on the structure that r²SCAN gave: 10.18 eV, direct, at Γ.", "In plain PBEsol, the valence top's projection on the atoms' orbitals is 99% F p. Half an electron was taken from F 2p.", "The radius was scanned on a coarser k-mesh, where plain PBEsol gives a gap of 6.30 eV. With F 2p's potential cut off at 1.17, 1.37 and 1.61 Å, the gap is 9.75, 10.16 and 10.01 eV, so 1.42 Å was taken, at the peak of a curve through those.", "With the correction, the projection is 99% F p at the valence top, and 72% Na s and 28% F s at the conduction bottom. Only 35% of the bottom projects on the atoms' orbitals, so much of it lies outside their spheres, which those shares don't show.", "Band gap in r²SCAN itself, by our DFT code in the ground state: 7.28 eV, direct, at Γ."]}, "run_times": {"this_calculation": ["VASP, PBEsol-1/2 ground state and band-edge search, with the coarser runs that choose the correction (2 atoms, 7×7×7 k-mesh): 20 s on 16 vCPUs (AMD EPYC)."]}}